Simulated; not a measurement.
{"film": "amorphous In–Ga–Zn oxide (In:Ga:Zn = 1:4:1)", "defect": "one H in an oxygen vacancy", "method": "Plane-wave PAW DFT in VASP 6.6.1, with the potentials In_d, Ga_d_GW, Zn, O and H, at 450 eV, in a periodic amorphous cell of about 72 metal atoms, made self-consistent at the one k-point (¼, ¼, ¼). Each run begins with a rough one in PBEsol, which in a charged cell gives a BRMIX warning, as it starts from neutral atoms. Every run is a single point at a structure that r²SCAN relaxed in our DFT code, in a cell that a learned potential had quenched. A defect's structure is a minimum from a search about one site. It needn't be the lowest there, nor its charge the stable one. The cell has one defect for about 100 O, and a uniform background cancels any charge. Its O are matched to the perfect film's by the least movement, which also names any vacant site, and a distance from the defect is from the nearest of that site and its H. r²SCAN and LAK are meta-GGAs, and HSE06 is a screened hybrid. A quadrupole coupling, as NMR sees it, is C_Q = eQV_zz/h, where V_zz is the largest principal value in size of the electric field gradient at the nucleus, with the atoms at rest and no spin. η is that tensor's asymmetry, from 0 to 1, and near 1 the sign of C_Q means little. Q is 2.85783 for ²H, −25.58 for ¹⁷O, 772 for ¹¹⁵In, 107 for ⁷¹Ga and 122 for ⁶⁷Zn, in mb (Pyykkö, Mol. Phys. 116, 1328, 2018), the last good to 8%. The cores are frozen, so their polarisation is left out. The atoms described are any H, any hydroxyl's O, the nearest metal to any H on metal and, where electrons are trapped, the nearby metal or pair of metals whose spheres gain most s electrons in r²SCAN. Beside an H, those must also match the metals that hold the electrons in our DFT code. If that leaves no O or no metal, the most changed one is added, which is that within 4 Å whose 1s level the defect moves most, up or down. In, Ga and Zn count as bonded to O within 2.65, 2.35 and 2.5 Å, and to H within 2.45, 2.2 and 2.25, and H to O within 1.3.", "film's_making": "The film is modelled by 8 cubic, periodic and stoichiometric cells of 174 atoms, with no surface and no hydrogen of their own. A learned potential cooled each from a melt, at 10 K/ps from 1,900 to 700 K, at no pressure. r²SCAN relaxed the cells to zero pressure, though a cube keeps a shear stress of about 1 GPa, and aged them: it put a vacancy (neutral, and +2) or a proton at each O, or a hydride beside each metal atom, relaxed, undid that and relaxed again, and kept any form that was over 0.04 eV lower with no O–O or metal–metal bond. A wider search can still find lower ones. A sputtered or ALD film isn't made so, and its structure may differ.", "known_errors": "Against PySCF's r²SCAN with all electrons in 11 small molecules, the gradients at In, Ga and Zn were on average 10 to 12% too small with the usual potentials, and 2 to 4% with semicore ones, which free the next s and p shells. With either they were about 4% too small at O, and 3% too large at H. In four cells of amorphous InGaZnO₄, semicore potentials raised In's by 10%, Ga's by 9% and Zn's by 4%. No value here is corrected for that. In five defects' cells with the usual potentials, a cutoff of 600 eV or four k-points moved an element's in r²SCAN by under 1% on average. No larger cell was tried, and no second code has repeated a film.", "lab_check": "Against seven measured couplings of Zn, Ga and O in crystalline oxides and hydroxides, r²SCAN's median miss was 20%, which misses our bar of 15%, LAK's 20% and HSE06's 18%. r²SCAN's were 20 to 26% too small at three Ga, 43% at the one Zn, and up to 17% too large at three O. With semicore potentials, which we tried afterwards, its median miss was 18%. We found none at In or H, or in a film.", "series": "Quadrupole couplings: single H atoms in oxygen vacancies in amorphous In–Ga–Zn oxide (In:Ga:Zn = 1:4:1)", "cell": {"name": "cell 6, site 131", "atoms_with_no_defect": "In12 Ga48 Zn12 O102", "side_Å": 13.08, "film's_density_g/cm³": 5.53}, "charge": "+1", "hydrogen_is": "H on metal", "metals_about_the_vacant_site_in_the_perfect_film": "Ga3", "atoms_within_4_Å_of_the_defect_or_described_below,_by_their_numbers_in_this_cell,_xyz_in_Å": "the vacant site: 0.24 2.45 0.39; H 173: 0.00 0.00 0.00; Ga 41: 0.82 -1.31 0.00; O 143: -0.50 2.97 -0.96; Ga 44: -1.55 2.09 0.26; O 92: 1.79 1.46 0.95; Ga 53: 0.73 1.78 2.40; Ga 52: 2.37 2.69 -0.32; O 102: -0.99 1.21 1.91; Zn 63: -1.89 -0.73 -1.44; O 131: -0.40 -2.25 -1.14; O 84: 0.35 3.60 2.69; O 167: -0.60 0.35 -2.63; Zn 65: 0.40 4.73 -1.18; O 119: -2.61 0.99 -0.72; O 141: 2.62 -1.21 -0.27; O 78: 0.76 -2.29 1.61; O 80: 2.68 4.04 0.96; Ga 51: 1.33 4.92 1.81; O 154: -2.60 3.35 1.14; O 132: 2.02 3.76 -1.76; O 124: 0.16 5.60 0.56; Zn 67: -0.94 2.37 -2.74; Ga 23: -2.23 -0.13 2.53; In 6: -1.67 4.14 2.81; O 115: -2.07 -1.94 2.11; Ga 39: 1.00 -0.04 -3.41; In 1: 3.69 0.32 1.01; O 113: 3.76 1.53 -0.86; Ga 29: -0.75 -3.21 2.13; O 83: -3.08 -2.38 -0.54; O 97: 1.67 1.43 3.93; O 149: 1.70 -1.67 -3.16; Ga 56: -1.71 -3.53 -0.74", "about_this_form": ["The perfect film here is a lower form of the cell, to which the search for this defect led."], "nuclei": [{"nucleus": "²H of atom 173", "is": "an H on metal", "neighbours_(and_how_many_O_each_metal_has)": "Ga at 1.55 Å (3 O); nearest O at 2.46 and 2.50 Å", "C_Q_MHz": {"r²SCAN": 0.084, "LAK": 0.088, "HSE06": 0.084}, "η": {"r²SCAN": 0.07, "LAK": 0.08, "HSE06": 0.07}}, {"nucleus": "¹⁷O of atom 102", "is": "the most changed O within 4 Å", "neighbours_(and_how_many_O_each_metal_has)": "Ga at 1.89 Å (4 O), Ga at 1.93 Å (4 O), Ga at 1.95 Å (4 O)", "from_the_defect_Å": 2.32, "in_the_perfect_film": "Ga at 1.83 Å (5 O), Ga at 1.86 Å (4 O), Zn at 2.05 Å (4 O)", "moved_from_there_Å": 0.9, "in_the_perfect_film_in_r²SCAN": {"C_Q_MHz": 4.7, "η": 0.85}, "C_Q_MHz": {"r²SCAN": 6.7, "LAK": 6.39, "HSE06": 6.86}, "η": {"r²SCAN": 0.16, "LAK": 0.14, "HSE06": 0.17}}, {"nucleus": "⁷¹Ga of atom 41", "is": "the nearest metal to an H on metal", "neighbours": "O at 1.83, 1.89 and 1.91 Å; H at 1.55 Å; nearest metal Zn at 3.12 Å", "from_the_defect_Å": 1.55, "in_the_perfect_film": "O at 1.80, 1.85, 1.88 and 1.90 Å; nearest metal Ga at 3.08 Å", "moved_from_there_Å": 0.36, "in_the_perfect_film_in_r²SCAN": {"C_Q_MHz": -11.7, "η": 0.79}, "C_Q_MHz": {"r²SCAN": -27.0, "LAK": -26.9, "HSE06": -27.7}, "η": {"r²SCAN": 0.67, "LAK": 0.67, "HSE06": 0.67}}], "other_atoms_within_4_Å": {"columns": "the atom (and its neighbours), its distance from the defect in Å, C_Q in MHz in the perfect film in r²SCAN, the same here in r²SCAN, LAK and HSE06, and η here in r²SCAN", "rows": ["O 143 (GaZn2) 1.63 4.13 4.90 4.53 5.05 0.89", "Ga 44 (4 O) 1.83 -13.1 17.1 17.2 17.8 0.23", "O 92 (InGa2) 1.92 5.27 5.69 5.43 5.83 0.56", "Ga 53 (4 O, was 5 O) 2.18 12.9 17.9 17.9 18.6 0.48", "Ga 52 (4 O) 2.25 14.9 30.8 30.9 31.7 0.63", "Zn 63 (5 O, was 4 O) 2.48 14.5 6.6 6.9 6.7 0.93", "O 131 (Ga2Zn2) 2.55 -3.86 -2.32 -2.19 -2.45 0.53", "O 84 (InGa2, was In2Ga2) 2.57 2.88 3.98 3.65 4.21 0.28", "O 167 (InGaZn2) 2.72 -2.29 -2.95 -2.83 -3.00 0.69", "Zn 65 (4 O) 2.77 -12.4 26.6 27.0 26.7 0.31", "O 119 (Ga2Zn) 2.88 6.34 5.58 5.25 5.73 0.18", "O 141 (InGa2) 2.90 -5.54 -5.22 -4.94 -5.40 0.82", "O 78 (Ga3) 2.91 5.26 5.33 4.85 5.59 0.07", "O 80 (Ga3) 2.96 5.61 6.34 5.97 6.48 0.45", "Ga 51 (4 O) 3.05 16.3 -14.2 -14.2 -14.7 0.26", "O 154 (InGa2) 3.07 5.97 5.80 5.33 6.07 0.19", "O 132 (Ga2Zn) 3.08 4.72 4.59 4.31 4.75 0.78", "O 124 (Ga2Zn) 3.15 4.99 5.10 4.65 5.31 0.78", "Zn 67 (4 O) 3.35 -27.5 -27.9 -28.1 -29.3 0.43", "Ga 23 (4 O) 3.38 -12.2 -13.5 -13.5 -14.0 0.49", "In 6 (4 O) 3.52 -177 -211 -209 -224 0.16", "O 115 (Ga3, was Ga2) 3.53 -5.63 -5.51 -5.15 -5.76 0.76", "Ga 39 (4 O) 3.56 -16.1 -14.3 -14.3 -14.9 0.92", "In 1 (6 O) 3.84 110 -127 -125 -132 0.09", "O 113 (InGa2Zn) 3.84 -3.13 -2.43 -2.34 -2.49 0.61", "Ga 29 (4 O) 3.92 -14.8 -14.6 -14.7 -15.4 0.78", "O 83 (Ga2Zn, was Ga2) 3.93 -5.46 -4.67 -4.42 -4.87 0.45", "O 97 (In2Ga) 3.95 5.39 5.38 4.98 5.64 0.36", "O 149 (Ga2Zn) 3.96 -4.62 -4.92 -4.66 -5.09 0.45", "Ga 56 (4 O) 4.00 -22.2 15.7 15.8 16.3 0.57"]}, "run_times": ["r²SCAN ground state, with core levels and field gradients, in VASP, 2 runs (174 atoms): 640 to 1,030 s each on 16 vCPUs (AMD EPYC).", "LAK ground state, with core levels and field gradients, in VASP (174 atoms): 1,034 s on 16 vCPUs (AMD EPYC).", "HSE06 ground state, with core levels and field gradients, in VASP (174 atoms): 3,714 s on 16 vCPUs (AMD EPYC)."]}